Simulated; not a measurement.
{"formula": "Ru4Al13", "space_group": "C2/m", "property": "surface energy and work function", "of": {"face": "(4 0 -1)", "terminations": ["4 Al (out of Ru2Al9), with 2 Al at 0.41 Å, Ru2Al5 (out of Ru2Al9) at 1.03 Å and Al at 1.37 Å beneath it as cut", "4 Al (out of Ru2Al9), with 2 Al at 0.41 Å, Al at 0.54 Å, Ru2Al5 (out of Ru2Al9) at 1.03 Å and Al at 1.37 Å beneath it as cut"]}, "method": {"name": "r²SCAN on a slab", "program": "dft", "known_error": "In our r²SCAN tests, work functions were 0.2 eV too low on average and up to 0.7 (37 faces of 16 crystals), and five elements' mean surface energies within 21% of measurement; compounds' are untested."}, "notes": ["The surface stress is rough: in our test on one face of a metal, it went from 0.8 to 1.9 N/m with the mesh and the thickness.", "The cut isn't flat, but goes round some atoms.", "The cut breaks 37.5 Al–Al (2.55 to 3.25 Å) and 16.7 Ru–Al (2.49 to 2.68 Å) bonds per nm², for the two new faces together.", "The slab's two sides differ, so its energy and stress are their means, and any pair of numbers is in the order of the terminations.", "The slab is bare and stoichiometric. A learned potential (PET-OMat) chose its cut and starting positions, from which r²SCAN relaxed it, with its middle held. A reconstruction may have been missed, and no other thickness was tried."], "caution": "Some of these results are doubtful; see the notes after them.", "structure": {"cell": {"a": 15.862, "b": 8.163, "c": 12.695, "beta": 107.77}, "sites": [["Ru", "4i", 0.0982, 0, 0.875], ["Ru", "4i", 0.0991, 0, 0.5154], ["Ru", "4i", 0.4085, 0, 0.5127], ["Ru", "4i", 0.4148, 0, 0.1174], ["Ru", "8j", 0.1813, 0.2973, 0.2221], ["Al", "2a", 0, 0, 0], ["Al", "4h", 0, 0.2495, 0.5], ["Al", "4i", 0.0178, 0, 0.6702], ["Al", "4i", 0.1754, 0, 0.2154], ["Al", "4i", 0.1886, 0, 0.7259], ["Al", "4i", 0.2619, 0, 0.5494], ["Al", "4i", 0.2649, 0, 0.9562], ["Al", "4i", 0.4192, 0, 0.7152], ["Al", "4i", 0.428, 0, 0.9198], ["Al", "4i", 0.4319, 0, 0.3256], ["Al", "8j", 0.0092, 0.2332, 0.1696], ["Al", "8j", 0.1331, 0.2168, 0.3917], ["Al", "8j", 0.1362, 0.2227, 0.0192], ["Al", "8j", 0.1789, 0.278, 0.836], ["Al", "8j", 0.1858, 0.28, 0.6092]], "relaxed_in": "r²SCAN", "starting_structure": "a calculated one from the Materials Project", "slab": {"atoms": 153, "thickness_A": 11.9, "surface_cell": {"a": 8.16, "b": 24.52, "gamma": 80.4}}}, "values": {"mean_surface_energy_J_per_m2": 1.65, "work_function_eV": [4.12, 4.15], "mean_tensile_surface_stress_averaged_over_directions_N_per_m": 1.5, "outer_atoms_move_out_from_slab_middle_A": [{"Al": -0.21}, {"Al": -0.21}]}, "ground_state": {"method": "r²SCAN", "program": "dft", "energy_above_hull_meV_per_atom": 0, "magnetic_order": "none"}, "notes_on_the_results": {"notes": ["Relaxing forms new Ru–Al bonds of 2.47 Å in place of severed ones.", "It moves Al atoms by up to 3.2 Å, so the values are of a face that has rearranged, and may no longer end as it was cut."]}, "run_times": {"this_property": ["The learned potential PET-OMat, first guess at the structure, which DFT may not use (51 atoms): 11 s on 4 vCPUs (AMD EPYC).", "The learned potential PET-OMat, screening and relaxations of candidate slabs, 5 runs: from 10 s (at most 112 atoms) to 5.2 min (at most 112 atoms, 8 faces) on 16 vCPUs (AMD EPYC), summing to 15 min.", "r²SCAN relaxation in a fixed cell, 4 runs (cell with vacuum): from 53 s (51 atoms, 25 k-points, 6 steps) to 14 min (153 atoms, 10 k-points, 16 steps) on 16 vCPUs (AMD EPYC), summing to 20 min.", "r²SCAN single point, 8 runs: from 54 s (51 atoms, 49 k-points, cell with vacuum) to 7.0 min (153 atoms, 20 k-points, cell with vacuum) on 16 vCPUs, summing to 27 min.", "Together these used 16 vCPU-hours.", "These runs were for 4 cuts of its faces together."]}}